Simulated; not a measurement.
{"material": "AlN with Sc on 16.7% of the cation sites, as a (0001) film at -3% biaxial strain", "series": ["AlN with n Sc on cation sites, in a cell of 48 formula units, as a film at -3% strain: the number n changes", "AlN with 8 Sc on cation sites, in a cell of 48 formula units, as a film: the strain changes", "AlN with 8 X on cation sites, in a cell of 48 formula units, as a film at -3% strain: the element X changes"], "method": "Plane-wave PAW DFT in our DFT code, with static nuclei, in a neutral periodic cell of 48 formula units, Al40Sc8N48. Structures were searched with the learned potential PET-MAD, which also proposed the steps, and relaxed on r²SCAN+rVV10's forces at the k-point (¼, ¼, ¼). Values in r²SCAN, PBEsol and LDA are each relaxed again in that functional, on its own lattice, and HSE06's are single points on the r²SCAN+rVV10 structures. Energies, gaps and charges are taken on four k-points that include Γ, after a search for lower electronic states, which also tries spin in the main method, and in the others if the gap is narrow. A gap is between the last filled and the first empty level there, a defect's included. The smooth cutoff is centred at 570 eV, or 510 eV in HSE06. The film is a bulk cell with no surfaces, whose plane is held at this strain from the same composition's stress-free wurtzite phase (positive is tensile). Its height is free. The cations are in one fixed quasi-random arrangement. Coordinations are Hoppe's effective ones, with their weighted bond lengths. The layered structure is the wurtzite's own cell, relaxed with each column's mean buckling held at zero, so it needn't be a minimum. Two cells' levels are lined up by the mean electrostatic potential at their N atoms. There is no vibrational, surface or interface energy.", "known_errors": ["The checks against measurements give mean differences, for r²SCAN+rVV10 unless another method is named. Our marks were set beforehand. A value's is in brackets, and changes between compositions or stresses have to be within 50% of their size, with 80% going the right way.", "The lattice constant a, against AlScN and GaScN films: 0.8% off on 13 values (mark 1%); the changes are 31% off; 9 of 9 go the right way. This met our marks.", "The ratio c/a, against AlScN, AlBN, GaScN and ZnMgO films: 0.9% off on 20 values (mark 1.5%); the changes are 33% off; 12 of 12 go the right way. This met our marks.", "The HSE06 gap, against AlScN, AlBN, AlYN and ZnMgO films: 12% off on 13 values (mark 10%); the changes are 39% off; 7 of 8 go the right way. This missed our marks.", "The dopant's share past which rock salt is lower than wurtzite, against where it first appears in films: 33% off on 4 values (mark 25%). This missed our marks. It's 49% against 35 to 40% in AlScN, 37% against 58% in ZnMgO, and 19% against 30% in AlCrN.", "Other dopants weren't checked, nor the effects of vacancies or strain.", "VASP's r²SCAN+rVV10 differs by 1% on 7 energies (of 339 meV per formula unit on average).", "In undoped crystals, on 33 energies (of 350 meV per formula unit on average), the differences from the RPA are 3% for r²SCAN+rVV10, 5% for r²SCAN, 9% for PBEsol, 6% for LDA and 4% for HSE06.", "A doped cell's stress-free phases are searched twice, the second time harder. So a lower form may remain.", "Another quasi-random arrangement of the dopants changed 36 energies between phases by 5% on average, and 27 meV per formula unit at most."], "energy_over_the_wurtzite_phase_meV_per_formula_unit": {"layered hexagonal (held flat)": {"r²SCAN+rVV10": 587.2, "r²SCAN": 588.9, "PBEsol": 540.7, "LDA": 552.0, "HSE06": 580.1, "methods_agree_on_the_sign": "yes"}}, "lowest_of_these": {"r²SCAN+rVV10": "wurtzite", "r²SCAN": "wurtzite", "PBEsol": "wurtzite", "LDA": "wurtzite", "HSE06": "wurtzite"}, "changes": {"from": "AlN with Sc on 16.7% of the cation sites, as a (0001) film at 0% biaxial strain", "the layered hexagonal (held flat) phase's energy over the wurtzite phase's, in meV per formula unit": {"r²SCAN+rVV10": 256.9, "r²SCAN": 251.4, "PBEsol": 252.2, "LDA": 263.0, "HSE06": 252.9, "methods_agree_on_the_sign": "yes"}, "the wurtzite phase's gap, in eV": {"r²SCAN+rVV10": 0.23, "r²SCAN": 0.24, "PBEsol": 0.24, "LDA": 0.26, "HSE06": 0.23, "methods_agree_on_the_sign": "yes"}, "the wurtzite phase's last filled and first empty levels, in eV": {"HSE06": [-0.21, 0.02]}}, "phases": {"wurtzite": {"search": "PET-MAD relaxed 17 starts, of which 17 kept this phase, and r²SCAN+rVV10 refined 1.", "r²SCAN+rVV10": {"a_A": 3.085, "c_A": 5.119, "c_over_a": 1.659, "mean_u": 0.376, "least_and_most_buckling_of_a_column_A": [0.45, 0.7], "volume_per_cation_site_A3": 21.09, "by_element": {"Al": {"coordination": 4.0, "bond_A": 1.873, "bader_charge_e": 2.5}, "Sc": {"coordination": 4.0, "bond_A": 2.036, "bader_charge_e": 1.87}, "N": {"coordination": 3.9, "bond_A": 1.89, "bader_charge_e": -2.39}}, "mean_stress_in_the_plane_GPa": -13.1}, "r²SCAN": {"a_A": 3.088, "c_A": 5.125}, "PBEsol": {"a_A": 3.092, "c_A": 5.127}, "LDA": {"a_A": 3.068, "c_A": 5.085}, "gap_eV": {"r²SCAN+rVV10": 4.49, "r²SCAN": 4.52, "PBEsol": 3.98, "LDA": 3.98, "HSE06": 5.39}}, "layered hexagonal (held flat)": {"r²SCAN+rVV10": {"a_A": 3.085, "c_A": 4.622, "c_over_a": 1.499, "mean_u": 0.5, "least_and_most_buckling_of_a_column_A": [0.0, 0.0], "volume_per_cation_site_A3": 19.05, "by_element": {"Al": {"coordination": 3.1, "bond_A": 1.762, "bader_charge_e": 2.52}, "Sc": {"coordination": 3.9, "bond_A": 1.971, "bader_charge_e": 1.84}, "N": {"coordination": 3.0, "bond_A": 1.781, "bader_charge_e": -2.41}}, "mean_stress_in_the_plane_GPa": -54.5}, "r²SCAN": {"a_A": 3.088, "c_A": 4.654}, "PBEsol": {"a_A": 3.092, "c_A": 4.595}, "LDA": {"a_A": 3.068, "c_A": 4.528}, "gap_eV": {"r²SCAN+rVV10": 2.59, "r²SCAN": 2.65, "PBEsol": 2.08, "LDA": 2.0, "HSE06": 3.38}, "last_filled_and_first_empty_levels'_shifts_from_the_wurtzite_phase_eV": {"HSE06": [1.63, -0.38]}}}, "r²SCAN+rVV10_structure_of_the_wurtzite_phase": {"cell_A": [[9.254, 0.0, 0.0], [0.0, 10.686, 0.0], [0.0, 0.0, 10.237]], "fractional_positions": {"Al": "0.0014 0.0005 0.9995; 0.1645 0.2482 0.9991; 0.9990 0.1638 0.2488; 0.1628 0.4113 0.2478; 0.9959 0.0002 0.4997; 0.1606 0.2501 0.4985; 0.9985 0.1664 0.7495; 0.1624 0.4120 0.7525; 0.0038 0.5018 0.9966; 0.1614 0.7527 0.0022; 0.0018 0.6706 0.2491; 0.1619 0.9216 0.2472; 0.9971 0.5003 0.5045; 0.1590 0.7540 0.4992; 0.9978 0.6672 0.7495; 0.1603 0.9196 0.7529; 0.3304 0.9996 0.9998; 0.4995 0.2503 0.0035; 0.3308 0.1700 0.2464; 0.5040 0.4076 0.2484; 0.5038 0.2468 0.4955; 0.3307 0.1631 0.7520; 0.3304 0.4942 0.0088; 0.5000 0.7509 0.9985; 0.5010 0.9230 0.2520; 0.5054 0.7530 0.5053; 0.5010 0.9190 0.7503; 0.8340 0.2513 0.9957; 0.6690 0.1635 0.2536; 0.6719 0.9986 0.5003; 0.8338 0.2491 0.5040; 0.6680 0.1647 0.7457; 0.8373 0.4172 0.7511; 0.6667 0.5005 0.9981; 0.8390 0.7494 0.9964; 0.8380 0.9182 0.2526; 0.6720 0.4997 0.5068; 0.8351 0.7495 0.5043; 0.6722 0.6701 0.7505; 0.8373 0.9160 0.7472", "Sc": "0.3315 0.0019 0.4980; 0.5022 0.4087 0.7525; 0.3309 0.6699 0.2414; 0.3317 0.4966 0.4905; 0.3292 0.6704 0.7540; 0.6684 0.0010 0.9991; 0.8379 0.4143 0.2503; 0.6686 0.6711 0.2507", "N": "0.9986 0.0026 0.1851; 0.1619 0.2473 0.1844; 0.9967 0.1648 0.4367; 0.1470 0.4105 0.4307; 0.9988 0.0034 0.6856; 0.1650 0.2473 0.6870; 0.9993 0.1659 0.9352; 0.1665 0.4135 0.9384; 0.0137 0.5091 0.1800; 0.1538 0.7614 0.1837; 0.9977 0.6642 0.4368; 0.1518 0.9148 0.4304; 0.0022 0.5005 0.6908; 0.1513 0.7592 0.6834; 0.0025 0.6656 0.9339; 0.1654 0.9174 0.9389; 0.3319 0.0029 0.1902; 0.5031 0.2424 0.1884; 0.3307 0.1822 0.4299; 0.5188 0.4103 0.4344; 0.3296 0.9971 0.6997; 0.4978 0.2317 0.6785; 0.3332 0.1673 0.9397; 0.4976 0.4168 0.9525; 0.3339 0.4825 0.1953; 0.5021 0.7671 0.1783; 0.3331 0.6823 0.4470; 0.5127 0.9136 0.4356; 0.3226 0.4932 0.6894; 0.5118 0.7563 0.6885; 0.3300 0.6630 0.9614; 0.4885 0.9123 0.9328; 0.6701 0.9996 0.2006; 0.8329 0.2372 0.1803; 0.6709 0.1643 0.4395; 0.8341 0.4153 0.4527; 0.6701 0.9987 0.6894; 0.8337 0.2507 0.6896; 0.6649 0.1803 0.9289; 0.8360 0.4188 0.9392; 0.6584 0.4954 0.1797; 0.8458 0.7577 0.1808; 0.6686 0.6652 0.4527; 0.8347 0.9136 0.4397; 0.6777 0.5056 0.6909; 0.8360 0.7512 0.6888; 0.6682 0.6681 0.9386; 0.8463 0.9116 0.9305"}}, "run_times": ["one phase's search with PET-MAD, and its r²SCAN+rVV10 relaxations in our DFT code (96 atoms): 142 s on 4 vCPUs (AMD EPYC).", "one phase's search with PET-MAD, and its r²SCAN+rVV10 relaxations in our DFT code (96 atoms): 111 s on 8 vCPUs (AMD EPYC).", "one phase's r²SCAN+rVV10 relaxations in our DFT code as a clamped film, with starts and steps from PET-MAD (96 atoms): 151 s on 4 vCPUs (AMD EPYC).", "one route's r²SCAN+rVV10 relaxations and elastic bands in our DFT code, with starts and steps from PET-MAD (96 atoms): 591 s on 8 vCPUs (AMD EPYC).", "r²SCAN+rVV10 single points in our DFT code, with a search for lower electronic states and Bader charges (96 atoms): 186 s on 16 vCPUs (AMD EPYC).", "the phases, bands and saddle relaxed again in r²SCAN, in our DFT code, with steps from PET-MAD (96 atoms): 598 s on 8 vCPUs (AMD EPYC).", "r²SCAN single points in our DFT code, with a search for lower electronic states (96 atoms): 88 s on 16 vCPUs (AMD EPYC).", "the phases, bands and saddle relaxed again in PBEsol, in our DFT code, with steps from PET-MAD (96 atoms): 519 s on 8 vCPUs (AMD EPYC).", "PBEsol single points in our DFT code, with a search for lower electronic states (96 atoms): 25 s on 16 vCPUs (AMD EPYC).", "the phases, bands and saddle relaxed again in LDA, in our DFT code, with steps from PET-MAD (96 atoms): 496 s on 8 vCPUs (AMD EPYC).", "LDA single points in our DFT code, with a search for lower electronic states (96 atoms): 18 s on 16 vCPUs (AMD EPYC).", "HSE06 single points in our DFT code, with a search for lower electronic states (96 atoms): 23 s on one H200."]}